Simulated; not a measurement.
{"formula": "Y6Ir2Ga", "space_group": "Immm", "property": "Mössbauer parameters", "of": {"nucleus": "193Ir"}, "method": {"name": "r²SCAN", "program": "dft", "known_error": "These runs use's own PAW data, which differ from the ground state's."}, "notes": ["Spin–orbit coupling is left out, which can move the gradients at and beside Ir. In our tests it moved some heavy elements' by next to nothing, and Bi's in Bi₂Se₃ by over half.", "Where the asymmetry is near 1, the signs and Vzz's axis say little."], "values": {"sites": {"Ir1": {"isomer_shift_mm_per_s": 2.41, "quadrupole_splitting_mm_per_s": 5.77, "Vzz_1e21_V_per_m2": 36.6, "asymmetry": 0.37, "Vzz_axis": "along c"}, "Ir2": {"isomer_shift_mm_per_s": 2.4, "quadrupole_splitting_mm_per_s": 3.31, "Vzz_1e21_V_per_m2": 18.6, "asymmetry": 0.99}}, "mean_isomer_shift_mm_per_s": 2.4}, "structure": {"cell": {"a": 9.381, "b": 9.599, "c": 10.219}, "sites": [["Y", "8l", 0, 0.303, 0.2401], ["Y", "8m", 0.1903, 0, 0.1686], ["Y", "8n", 0.2794, 0.3218, 0], ["Ir", "4g", 0, 0.1697, 0], ["Ir", "4i", 0, 0, 0.3719], ["Ga", "2b", 0, 0.5, 0.5], ["Ga", "2d", 0.5, 0, 0.5]], "relaxed_in": "r²SCAN", "starting_structure": "a guess, made by putting other elements into another crystal's structure, and relaxing or resizing it with learned potentials"}, "ground_state": {"method": "r²SCAN", "program": "dft", "energy_above_hull_meV_per_atom": 42, "magnetic_order": "none"}, "notes_on_the_results": {"notes": ["The parameters are for atoms at rest. Velocities are for the γ ray of 73 keV. The splitting has the sign of eQVzz, for the ground level's tabulated quadrupole moment Q of +751 mb (Stone, IAEA, INDC(NDS)-0833, 2021). A site's number counts its element's sites in the structure's order.", "At Ir2 the asymmetry is so near 1 that the quadrupole splitting and Vzz have no sign.", "By Löwdin's projections in the DFT code, Ir1's d orbitals hold 8.14 electrons, and dxy + dx²−y² − (dxz + dyz)/2 − dz² is −0.05, with z along the axis of Vzz; Ir2's d orbitals hold 8.18 electrons, and dxy + dx²−y² − (dxz + dyz)/2 − dz² is −0.06, with z along the axis of Vzz. These counts move charge from anions to cations, so they compare only between sites with like neighbours, and to about 0.03 electron. A positive imbalance makes Vzz more positive, but uneven p orbitals, which aren't counted, often outweigh it.", "The isomer shift is against Ir metal, from the density at the nucleus by a straight line that is fitted to the measured shifts of 7 sites. So few sites make the known error itself unsure, and five of them are complex ions, which we calculated in salts of our own choice."]}, "run_times": {"this_property": ["r²SCAN single point with electric field gradients (18 atoms, 500 k-points): 4.5 min on 4 vCPUs (Intel Xeon).", "r²SCAN single point with electric field gradients on a coarser k-mesh as a check (18 atoms, 192 k-points): 1.8 min on 4 vCPUs (Intel Xeon).", "r²SCAN single point (18 atoms, 192 k-points): 40 s on 16 vCPUs (Intel Xeon).", "Together these used 36 vCPU-minutes."]}}